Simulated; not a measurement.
{"formula": "RbEuAsS3", "space_group": "P2_1/c", "property": "effective masses", "method": {"name": "r²SCAN+rVV10 without spin–orbit coupling or phonons, as the bare bands' conductivity masses, averaged over each edge's carriers at 300 K", "program": "The DFT code and BoltzTraP2 26.3.1", "known_error": "We have no test on magnets or on bands as narrow as its holes', whose masses depend strongly on the functional, and whose real carriers often hop as small polarons."}, "notes": ["A carrier's mass is the harmonic mean over directions.", "The distance to the next band is the least at one k-point, among the states within 0.1 eV of the edge.", "A density-of-states mass is that of one band with both spins which would hold as many carriers.", "Spin–orbit coupling on its heavy atoms can change the masses markedly.", "The moments are held in their order, which a real crystal may have lost at 300 K. Another order, even of nearly the same energy, can halve or double a heavy mass.", "Values are capped at 50 mₑ. A heavier mass is only rough, and the interpolation's noise can make it far too light.", "r²SCAN+rVV10 puts europium's filled 4f states too high, so the holes here may be theirs where a real crystal's aren't.", "Coordinates of k are in the reciprocal axes of the conventional cell.", "The remaining notes are on the crystal's structure and ground state.", "r²SCAN can make the volume of a compound of divalent Eu 5% too small.", "r²SCAN puts europium's filled 4f states too high, so the real gap may be much wider than r²SCAN's.", "r²SCAN+rVV10 can choose the wrong magnetic order, or give one to a crystal that really has none."], "caution": "Some of these results are doubtful; see the notes after them.", "values": {"electron_mass_mₑ": 1.8, "electron_masses_by_direction_mₑ": {"at 5° from [101]": 1.3, "at 3° from [10−1]": 1.6, "along b": 3.2}, "electron_density_of_states_mass_mₑ": 2.6, "effective_density_of_conduction_states_at_300_K_per_cm3": 1.1e+20, "conduction_bottom_at": "near k = (0.36, 0.25, 0.15)", "distance_to_the_next_conduction_band_of_its_spin_eV": 0.0, "distance_to_the_conduction_bottom_of_the_other_spin_eV": 0.07, "hole_mass_mₑ": "over 50", "hole_masses_by_direction_mₑ": {"along c": "over 50", "along b": "over 50", "normal to the bc plane": "over 50"}, "hole_density_of_states_mass_mₑ": 27, "effective_density_of_valence_states_at_300_K_per_cm3": 3.5e+21, "valence_top_at": "Γ", "distance_to_the_next_valence_band_of_its_spin_eV": 0.0, "distance_to_the_valence_top_of_the_other_spin_eV": 2.0}, "structure": {"cell": {"a": 9.066, "b": 8.265, "c": 8.678, "beta": 105.01}, "sites": [["Rb", "4e", 0.0928, 0.0725, 0.2245], ["Eu", "4e", 0.4352, 0.7175, 0.467], ["As", "4e", 0.2742, 0.0499, 0.6455], ["S", "4e", 0.166, 0.6907, 0.072], ["S", "4e", 0.2521, 0.0859, 0.8946], ["S", "4e", 0.4708, 0.0181, 0.2821]], "relaxed_in": "r²SCAN+rVV10", "starting_structure": "a measured one from the Crystallography Open Database"}, "ground_state": {"method": "r²SCAN+rVV10", "program": "dft", "energy_above_hull_meV_per_atom": 12, "magnetic_order": "ferromagnetic", "kind_of_order_is_decided_in_this_method": false}, "notes_on_the_results": {"notes": ["Holes, whose edge lies at Γ: 110 mₑ along c, 140 along b and 750 normal to the bc plane, with a harmonic mean of 170. Their density-of-states mass, that of one band with both spins which would hold as many carriers as all their valleys do, is 26.7 mₑ. At the edge's own wavevector, the next band of its spin lies 0.03 eV lower. Among the states within 0.1 eV of the edge, that vertical distance falls to zero. The other spin's edge lies about 2.00 eV lower.", "The gap of these bands, 0.46 eV, is well under HSE06's, 2.06, so their edges may be other states than the real ones, or have other shapes.", "The remaining notes are on the crystal's structure and ground state.", "The magnetic order is undecided, since the lowest states are too close to rank with confidence."]}, "run_times": {"this_property": ["r²SCAN+rVV10 single point with band energies, 7 runs (24 atoms, 72 k-points, spin-polarised): from 35 s (bands at 1 k-point) to 3.6 min (bands at 320 k-points) on 16 vCPUs (AMD EPYC), summing to 16 min.", "BoltzTraP2, band interpolation and Boltzmann transport (24 atoms, 36 bands, 740 irreducible k-points): 33 s on 4 vCPUs (AMD EPYC).", "Together these used 4.4 vCPU-hours."]}}